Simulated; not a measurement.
{"formula": "Ba2NiPd3Sn4", "space_group": "P-4m2", "property": "relaxed structure and formation energy", "method": {"name": "r²SCAN", "program": "dft", "known_error": "On alloys and other crystals with few anions or none in our tests, it missed measured formation enthalpies by 0.05 eV per atom and volumes by 1.5% on average. Its competing phases and elements may have used any of our builds. Put on one zero, their energies agreed within 0.13 meV per atom in nine of ten, but about one magnetic run in fifty ended in another state."}, "notes": ["A learned potential took the relaxation's first steps, and DFT finished it. No distortion of lower symmetry was looked for, except any that an order of spins or orbitals brings, so the crystal may be unstable against one.", "The values with spin–orbit coupling rest on a further run, with no atom moved. All the others leave it out.", "The hull is built from a list of measured and predicted phases of these elements, in the same method. Most of those were relaxed by a learned potential and then loosely by DFT, which in a few left the potential's cell as it was.", "In our tests the cohesive energies of 22 transition metals missed by 0.4 eV per atom on average, and a compound carries its elements' errors in proportion.", "The states at the Fermi level are averaged over about 0.1 eV.", "A label such as Pd1 counts that element's sites, in the structure's order.", "Our list of phases has no other structure of this formula, so none was compared.", "r²SCAN puts grey tin, the reference for Sn, about 0.1 eV per atom too far below white tin, the metal (against the real difference in Mehl et al., arXiv:2010.07168). So a metal's formation energy can be about 0.1 eV too high for each Sn atom, as our fit to measured intermetallics also finds, with a wide scatter. That changes its energy above the hull only where elemental Sn is a competing phase."], "values": {"formation_energy_eV_per_atom": -0.645, "energy_above_hull_meV_per_atom": 32, "cohesive_energy_eV_per_atom": 4.05, "band_gap_eV": 0.0, "states_at_fermi_level_per_eV_per_atom": 0.58, "unenhanced_sommerfeld_coefficient_mJ_per_K2_per_mol_of_atoms": 1.37, "density_g_per_cm3": 7.78, "volume_Å3_per_atom": 24.05, "magnetic_order": "none", "formation_energy_with_spin_orbit_eV_per_atom": -0.643, "band_gap_with_spin_orbit_eV": 0.0, "states_at_fermi_level_with_spin_orbit_per_eV_per_atom": 0.58, "dimensions_of_bonding": 3, "is_polar": false, "nearest_neighbours_Å": {"Ni–Sn": 2.64, "Pd–Sn": 2.64, "Ba–Ni": 3.54}, "neighbours": {"Ba": "2 Ni at 3.54 Å, 6 Pd (2 at 3.54 and 4 at 3.60 Å) and 9 Sn (4 at 3.63, 4 at 3.64 and 1 at 3.83 Å)", "Ni": "4 Sn at 2.64 Å, 4 Pd at 3.34 Å and 4 Ba at 3.54 Å", "Pd1": "4 Sn at 2.64 Å, 4 Ni at 3.34 Å and 4 Ba at 3.54 Å", "Pd2": "5 Sn (4 at 2.75 and 1 at 2.80 Å) and 4 Ba at 3.60 Å", "Sn1 and Sn2": "4 Pd at 2.75 Å, 4 Sn at 3.34 Å and 4 Ba at 3.63 Å [distorted cuboctahedron]", "Sn3": "2 Ni at 2.64 Å, 3 Pd (2 at 2.64 and 1 at 2.80 Å) and 5 Ba (4 at 3.64 and 1 at 3.83 Å)"}, "lowest_mixture_of_other_formulas": [{"formula": "BaPd2Sn2", "space_group": "P2_1/m", "share_of_atoms": 0.5, "formation_energy_eV_per_atom": -0.752, "structure_is_from": "OQMD"}, {"formula": "BaPdSn", "space_group": "P2_1/c", "share_of_atoms": 0.2, "formation_energy_eV_per_atom": -0.83, "structure_is_from": "OQMD"}, {"formula": "Ni3Sn2", "space_group": "Pnma", "share_of_atoms": 0.167, "formation_energy_eV_per_atom": -0.215, "structure_is_from": "the Materials Project"}, {"formula": "BaPdSn2", "space_group": "Cmcm", "share_of_atoms": 0.133, "formation_energy_eV_per_atom": -0.748, "structure_is_by_analogy": true}], "energy_above_that_mixture_meV_per_atom": 32}, "structure": {"cell": {"a": 4.717, "c": 10.809}, "sites": [["Ba", "2g", 0, 0.5, 0.2445], ["Ni", "1a", 0, 0, 0], ["Pd", "1b", 0.5, 0.5, 0], ["Pd", "2g", 0, 0.5, 0.631], ["Sn", "1c", 0.5, 0.5, 0.5], ["Sn", "1d", 0, 0, 0.5], ["Sn", "2g", 0, 0.5, 0.89]], "relaxed_in": "r²SCAN", "before_relaxation": {"source": "a calculated one from the Alexandria database", "space_group": "P-4m2", "cell": {"a": 4.741, "c": 10.979}, "sites": [["Ba", "2g", 0, 0.5, 0.2445], ["Ni", "1a", 0, 0, 0], ["Pd", "1b", 0.5, 0.5, 0], ["Pd", "2g", 0, 0.5, 0.6325], ["Sn", "1c", 0.5, 0.5, 0.5], ["Sn", "1d", 0, 0, 0.5], ["Sn", "2g", 0, 0.5, 0.8881]]}}, "notes_on_the_results": {"notes": ["The formation energy is relative to bcc Ba, ferromagnetic fcc Ni, fcc Pd (ferromagnetic in r²SCAN, unlike the real metal; the moments lower that metal by about 10 meV per Pd atom) and grey Sn.", "No lower state came from starting with parallel or opposed spins."]}, "run_times": {"relaxation_and_ground_state": ["The learned potential PET-OMat, first guess at the structure, which DFT may not use (10 atoms): 7 s on 4 vCPUs (Intel Xeon).", "r²SCAN single point, 8 runs: from 16 s (10 atoms, 128 k-points, light settings) to 61 s (20 atoms, 64 k-points, spin-polarised, light settings) on 4 vCPUs (AMD EPYC), summing to 4.3 min.", "r²SCAN single point (20 atoms, 64 k-points, spin-polarised, light settings): 28 s on 16 vCPUs (AMD EPYC).", "r²SCAN relaxation (10 atoms, 192 k-points, 5 steps): 13 s on 16 vCPUs (AMD EPYC).", "r²SCAN single point with band energies (10 atoms, 196 k-points, bands at 111 k-points): 19 s on 16 vCPUs (AMD EPYC).", "r²SCAN single point with density of states (10 atoms, 72 k-points, 576-point k-mesh for the density of states): 32 s on 4 vCPUs (AMD EPYC).", "r²SCAN+SOC single point with density of states (10 atoms, 72 k-points, 576-point k-mesh for the density of states): 33 s on 16 vCPUs (AMD EPYC).", "Together these used 45 vCPU-minutes."]}}